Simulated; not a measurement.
{"formula": "Y2FeNiC", "space_group": "P4/mmm", "property": "orbital make-up of the electronic states", "method": {"name": "r²SCAN, with Löwdin's projections of the states", "program": "our DFT code", "known_error": "In our tests on 61 crystals, our DFT code and VASP agreed within 0.05 eV on a centre and 1 point on a share nine times in ten, but another choice of orbitals often changes a share by 10 to 60% of itself, and typically moves a centre by 0.1 eV, or by 0.3 for an early metal's d and 0.7 for a metal's p."}, "notes": ["Our DFT code projects the states on free atoms' orbitals, made orthogonal by Löwdin's method, and our own script averages over energy, so counts and shares are approximate.", "A shell's centre is the mean energy of the middle 80% of its filled states, over all its element's atoms, and its marks are the means around their 10% and 90% points. Its count includes its share of the bonds, so a formally empty shell has one too.", "Energies are from the Fermi level, and states are counted down to −12 eV, or −17 for Y 4d and C 2p. A shell may have gaps between its marks, so its centre is a mean and needn't be a level. Weight in a distant band can pull a mark far out, and the centre too.", "Densities of states are of both spins, and are converged to about 5%, except beside narrow peaks and in dips. Those at the Fermi level are averaged over about 0.1 eV, so beside a steep edge they take in its tail.", "The rest of the states lies in shells that aren't named, such as most elements' outer s, or in no orbital, as between the atoms. Most metals' empty p shells aren't projected on, so their neighbours' counts and shares take in part of that weight.", "The d shell of Y is wide enough to take in part of the neighbours' states, so its weight in the filled states and at the Fermi level can be too high.", "The remaining notes are on the crystal's structure and ground state.", "r²SCAN puts the magnetic metals Cr, Fe and Co too low in energy beside many of their compounds, so one that has been made can seem unstable, most of all where that element is among its competing phases.", "r²SCAN can give a metal moments that are too large, or that the real one lacks, and can choose the wrong order."], "structure": {"cell": {"a": 4.91, "c": 3.657}, "sites": [["Y", "2e", 0, 0.5, 0.5], ["Fe", "1a", 0, 0, 0], ["Ni", "1c", 0.5, 0.5, 0], ["C", "1b", 0, 0, 0.5]], "relaxed_in": "r²SCAN", "starting_structure": "a calculated one from the Alexandria database"}, "values": {"filled_shells": {"Y 4d": {"electrons_per_atom": 2.1, "centre_eV": -2.0, "lower_mark_eV": -5.7, "upper_mark_eV": -0.3}, "Fe 3d": {"electrons_per_atom": 6.7, "centre_eV": -2.17, "lower_mark_eV": -4.4, "upper_mark_eV": -0.5}, "Ni 3d": {"electrons_per_atom": 8.9, "centre_eV": -1.55, "lower_mark_eV": -2.2, "upper_mark_eV": -0.8}, "C 2p": {"electrons_per_atom": 3.5, "centre_eV": -3.02, "lower_mark_eV": -4.9, "upper_mark_eV": -1.0}}, "states_at_the_fermi_level_per_eV_per_atom": 0.54, "mean_states_per_eV_per_atom_in_ranges_from_the_fermi_level": {"−1.5 to 0 eV": 1.22, "−0.3 to 0 eV": 0.72, "0 to 0.3 eV": 0.4, "0 to 1.5 eV": 0.5}, "shares_at_the_fermi_level_percent": {"Y 4d": 37, "Ni 3d": 21, "Fe 3d": 18, "C 2p": 7, "the rest": 17}, "states_at_the_fermi_level_per_eV_per_atom_of_its_element": {"Y 4d": 0.51, "Fe 3d": 0.48, "Ni 3d": 0.57, "C 2p": 0.2}}, "ground_state": {"method": "r²SCAN", "program": "our DFT code", "energy_above_hull_meV_per_atom": 107, "magnetic_order": "antiferromagnetic"}, "notes_on_the_results": {"notes": ["Within 1.5 eV of the Fermi level the density of states, per eV and atom and averaged over about 0.1 eV, is highest (3.10) at −1.40 eV. It stays above half of that from −2.03 to −1.18 eV, which reaches beyond those 1.5 eV. Within 1.5 eV of the Fermi level it is lowest (0.36) at +0.20 eV."]}, "run_times": {"this_property": ["Our DFT code, r²SCAN single point with density of states (10 atoms, 245 k-points, 1,764-point k-mesh for the density of states, spin-polarised): 36 s on 16 vCPUs (Intel Xeon)."]}}